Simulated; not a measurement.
{"formula": "TiPdGe", "space_group": "Pnma", "property": "surface energy and work function", "of": {"face": "(1 0 0)", "termination": "Ti, with Pd at 0.69 Å beneath it as cut"}, "method": {"name": "r²SCAN on a slab", "program": "dft", "known_error": "In our r²SCAN tests, work functions were 0.2 eV too low on average and up to 0.7 (37 faces of 16 crystals), and five elements' mean surface energies within 21% of measurement; compounds' are untested."}, "notes": ["The surface stress is rough: in our test on one face of a metal, it went from 0.8 to 1.9 N/m with the mesh and the thickness.", "The cut breaks 20.7 Ti–Pd (2.95 to 3.11 Å), 13.8 Ti–Ge (2.65 Å), 13.8 Ti–Ti (3.35 to 3.40 Å), 6.9 Pd–Ge (2.60 Å) and 6.9 Pd–Pd (2.81 Å) bonds per nm², for the two new faces together.", "The slab is bare and stoichiometric. A learned potential (PET-OMat) chose its cut and starting positions, from which r²SCAN relaxed it. A reconstruction may have been missed, and no other thickness was tried."], "caution": "The crystal's structure or ground state is in some doubt; see the notes after the results.", "structure": {"cell": {"a": 6.395, "b": 3.844, "c": 7.551}, "sites": [["Ti", "4c", 0.0346, 0.25, 0.1832], ["Pd", "4c", 0.1431, 0.25, 0.5616], ["Ge", "4c", 0.2429, 0.25, 0.876]], "relaxed_in": "r²SCAN", "starting_structure": "a calculated one from the Materials Project", "slab": {"atoms": 24, "thickness_A": 12.8, "surface_cell": {"a": 3.84, "b": 7.55, "gamma": 90.0}}}, "values": {"surface_energy_J_per_m2": 2.03, "work_function_eV": 3.3, "tensile_surface_stress_averaged_over_directions_N_per_m": -2.0, "outer_atoms_move_out_from_slab_middle_A": {"Ti": -0.45}}, "ground_state": {"method": "r²SCAN", "program": "dft", "energy_above_hull_meV_per_atom": 0, "magnetic_order": "none"}, "notes_on_the_results": {"notes": ["The remaining notes are on the crystal's structure and ground state.", "The ground state's bands, in r²SCAN, touch or overlap only slightly, and that functional can close a real gap."]}, "run_times": {"this_property": ["The learned potential PET-OMat, first guess at the structure, which DFT may not use (12 atoms): 14 s on 4 vCPUs (Intel Xeon).", "The learned potential PET-OMat, screening and relaxations of candidate slabs, 3 runs (at most 112 atoms): from 31 s (1 face) to 3.0 min (13 faces) on 16 vCPUs, summing to 4.3 min.", "r²SCAN relaxation in a fixed cell, 3 runs (cell with vacuum): from 31 s (24 atoms, 60 k-points, 5 steps) to 87 s (60 atoms, 20 k-points, 6 steps) on 16 vCPUs (AMD EPYC), summing to 2.5 min.", "r²SCAN single point, 6 runs: from 19 s (12 atoms, 1,215 k-points) to 2.2 min (60 atoms, 48 k-points, cell with vacuum) on 16 vCPUs (AMD EPYC), summing to 4.4 min.", "Together these used 3.0 vCPU-hours.", "These runs were for 3 cuts of its faces together."]}}